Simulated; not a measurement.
{"formula": "TiOs", "space_group": "Pm-3m", "property": "relaxed structure and ground state", "method": {"name": "r²SCANh", "program": "dft", "in_general": "The crystal is relaxed with density functional theory in a plane-wave PAW code, using r²SCANh, a hybrid of r²SCAN with a tenth of exact exchange, with spin. DFT starts from a learned potential's guess (PET-MAD or PET-OMat) where that lies near the starting structure, and from the starting structure too where the guess goes far. A few collinear magnetic orders are tried wherever a moment survives, and the relaxation keeps the starting symmetry unless such an order lowers it. All this is at 0 K, for perfectly ordered crystals, without zero-point energy, spin–orbit coupling, a Hubbard U or long-range dispersion forces. Here r²SCAN relaxes each crystal first and searches its magnetic orders. r²SCANh then relaxes it again on a coarser k-mesh, and its energy is corrected to the usual mesh by the change that r²SCAN shows between the two. That leaves an error of about 2 meV per atom in an insulator, and up to 20 in a metal. Where both functionals give a crystal no moments and a gap of over 0.15 eV, and r²SCAN shows that the coarser mesh displaces its structure, that is corrected in the same way."}, "notes": ["r²SCANh began from r²SCAN's result, and ran on a coarser k-mesh. Its energy is corrected to the usual mesh by the change that r²SCAN shows between the two, which in a metal leaves it uncertain by 5 to 20 meV per atom."], "values": {"volume_Å3_per_atom": 14.55, "density_g_per_cm3": 13.59, "band_gap_eV": 0.0, "magnetic_order": "none"}, "structure": {"cell": {"a": 3.076}, "sites": [["Ti", "1a", 0, 0, 0], ["Os", "1b", 0.5, 0.5, 0.5]], "relaxed_in": "r²SCANh", "starting_structure": "a measured one from the Crystallography Open Database", "before_relaxation": {"space_group": "Pm-3m", "cell": {"a": 3.08}, "sites": [["Ti", "1a", 0, 0, 0], ["Os", "1b", 0.5, 0.5, 0.5]]}}, "measured": ["Measured at an unlisted temperature: a = 3.080 Å (Russian Metallurgy, page 147, 1971; COD 1537945). The relaxed volume is 0.4% smaller."], "notes_on_the_results": {"notes": ["Relaxed TiOs: space group Pm-3m, 2 atoms in the primitive cell, 14.55 Å³ per atom, 13.59 g/cm³", "Neighbours: Ti has 8 Os at 2.66 Å and 6 Ti at 3.08 Å. Os has 8 Ti at 2.66 Å and 6 Os at 3.08 Å.", "Formation energy: −0.908 eV per atom, from hcp Ti (space group P6_3/mmc) and hcp Os (space group P6_3/mmc).", "Magnetism: no moments. No lower state with moments came from a search in r²SCAN, or from a start with high spins in r²SCANh.", "r²SCAN had relaxed the crystal to 14.62 Å³ per atom.", "Band gap (r²SCANh): none, so it is a metal."]}, "run_times": {"this_calculation": ["r²SCAN single point, 6 runs (2 atoms): from 5 s (2,048 k-points, light settings) to 8 s (2,048 k-points, spin-polarised, light settings) on 4 vCPUs (Intel Xeon), summing to 37 s.", "r²SCAN relaxation, 2 runs (2 atoms, 4 steps): 5 s (3,456 k-points) and 13 s (6,750 k-points) on 4 vCPUs (Intel Xeon).", "r²SCANh single point, 3 runs (2 atoms, 1,458 k-points): from 19 s to 41 s (spin-polarised) on 16 vCPUs (AMD EPYC), summing to 1.7 min.", "r²SCANh relaxation (2 atoms, 1,458 k-points, 4 steps): 93 s on 16 vCPUs (Intel Xeon).", "Together these used 55 vCPU-minutes."]}}